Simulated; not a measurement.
{"formula": "Ba6Ga3O", "space_group": "P2_1", "property": "band gap", "method": {"name": "HSE06, without phonons or spin–orbit coupling", "program": "dft", "known_error": "In our tests HSE06 left no gap in two magnets that are measured to have one of about 1 eV or more."}, "notes": ["The calculation keeps the crystal's symmetry, so it could miss a gap that needs orbitals or charges to order, or atoms to pair.", "The remaining notes are on the crystal's structure and ground state.", "r²SCAN can give a metal moments that are too large, or that the real one lacks, and can choose the wrong order."], "structure": {"cell": {"a": 9.709, "b": 7.923, "c": 11.235, "beta": 115.22}, "sites": [["Ba", "2a", 0.0558, 0, 0.0202], ["Ba", "2a", 0.0811, 0.9161, 0.413], ["Ba", "2a", 0.3179, 0.1359, 0.8036], ["Ba", "2a", 0.3212, 0.6545, 0.8292], ["Ba", "2a", 0.3425, 0.6459, 0.2988], ["Ba", "2a", 0.3862, 0.1542, 0.332], ["Ga", "2a", 0.0445, 0.3894, 0.3285], ["Ga", "2a", 0.2702, 0.3968, 0.5394], ["Ga", "2a", 0.3213, 0.3756, 0.05], ["O", "2a", 0.2002, 0.9126, 0.2497]], "relaxed_in": "r²SCAN", "starting_structure": "a calculated one from the Alexandria database"}, "values": {"band_gap_eV": 0.0, "sizes_of_the_largest_moments_within_atomic_spheres_μB": {"Ga": 0.22}}, "ground_state": {"method": "r²SCAN", "program": "dft", "energy_above_hull_meV_per_atom": 62, "band_gap_eV": 0.0, "magnetic_order": "ferromagnetic"}, "notes_on_the_results": {"notes": ["It isn't counted as a half-metal in HSE06: the minority spin has a gap of 0.36 eV, but the Fermi level lies at or beyond its upper edge.", "The remaining notes are on the crystal's structure and ground state.", "The crystal's relaxation began in space group Cmc2_1 with 20 atoms in the primitive cell, and didn't keep that symmetry."]}, "run_times": {"this_property": ["HSE06 single point with band energies (20 atoms, 18 k-points, bands at 15 k-points, spin-polarised): 2.8 min on 32 vCPUs (AMD EPYC)."]}}